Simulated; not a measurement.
{"material": "Fe(110) on TiN(001) (rock salt structure)", "family": "metal films on conducting carbides and nitrides", "design": {"metal": "Fe(110)", "substrate": "TiN(001)"}, "interface": "Fe(110) on TiN(001) (rock salt structure)", "metal_structure": "bcc", "model": "A clean film on a clean face, at 0 K. It is strained to a common cell with at least six of its atoms to a layer, and never to a smaller one or a multiple of that, even where the two lattices match, so it usually meets the face at many different sites. The work of adhesion is the work to part them, or twice the metal's surface energy if that is less. The contact angle follows from it by the Young–Dupré equation.", "method": "r²SCAN+rVV10 with PAW at 450 eV, in the DFT code. The learned potential PET-MAD searched for the face's reconstruction and the film's placing, and DFT relaxed the lowest that it found, with the ceramic's lower half held and the film's outer layers rigid. There is no dipole correction. Each material's crystal and surface energy, and an insulator's band edges, were calculated once beforehand, and aren't among this design's timed runs.", "check_against_measurements": {"summary": "The work of adhesion was compared with published wetting, mostly read at second hand (Samsonov 1980, Xiao 1996, Nicholas 1998, Frage 2002, and others). Nearly all is of liquid drops, whose works were divided by 0.78, the median ratio of the liquids' measured tensions to the calculated surface energies. Only six pairs on these crystals were scored, too few for a verdict. Changes between Ag, Cu, Co and Ni on TiN were 0.89 J/m² off, against 1.68 for predicting none. The one change of substrate was 2.7 J/m² off, against a single doubtful angle for Co on ZrN, so the least change is supported only for a change of metal. On TiN and TiC, Ag, Cu, Co and Sn came out 0.5 to 1.2 J/m² too high. Pairs that reacted in the laboratory or were disputed were left out, though some are allowed here, such as Co on TiC. The angle was not scored, and the height is unchecked. Those six are all on the rock salt structure. Two that were found later, Cu on Mo₂C and Ag on Ti₂SnC, were missed by 0.1 and 0.2 J/m². The second was calculated to wet fully, so its value is just twice silver's surface energy. The other structures are unchecked, as are films of Sb, Bi and compounds.", "properties": {"work of adhesion": {"bar": "missed, with an error in a change of 1.30 J/m² where at most 0.45 was allowed, on 4 independent changes where 8 were needed", "least_change_taken_as_resolved": "1.5 J/m²"}}}, "warnings": ["PET-MAD has no spin and distorts iron films, so this placing is little better than random. A defect left in the film can lower the work by about 0.25 J/m².", "The pair was screened for reactions by a potential with no spin, which can miss this metal's."], "caution": "Some of these results are doubtful; see the notes after them.", "work_of_adhesion_J_per_m2": 2.73, "work_to_part_J_per_m2": 2.73, "work_to_part_before_sides_relax_J_per_m2": 3.46, "work_to_part_by_PET_MAD_J_per_m2": 2.47, "contact_angle_degrees": 92, "metal_surface_energy_J_per_m2": 2.84, "ceramic_surface_energy_mean_of_both_faces_J_per_m2": 1.86, "first_layer_above_highest_ceramic_atom_angstrom": 2.09, "first_layer_to_nearest_ceramic_atom": {"Fe–Ti": {"least_angstrom": 2.44, "mean_angstrom": 2.62}, "Fe–N": {"least_angstrom": 2.08, "mean_angstrom": 2.55}}, "area_angstrom2": 53.6, "film_principal_strains": [-0.0071, -0.0639], "angle_as_laid_between_film_shortest_in_plane_bond_and_face_shortest_repeat_degrees": 7.1, "k_mesh": [4, 3, 1], "structure_relaxed_by_PET_MAD": {"cell_angstrom": [[2.988, 5.975, 0.0], [-5.975, 5.975, 0.0], [0.0, 0.0, 25.353]], "elements": ["Ti", "Ti", "Ti", "Ti", "Ti", "Ti", "N", "N", "N", "N", "N", "N", "Ti", "Ti", "Ti", "Ti", "Ti", "Ti", "N", "N", "N", "N", "N", "N", "Ti", "Ti", "Ti", "Ti", "Ti", "Ti", "N", "N", "N", "N", "N", "N", "Ti", "Ti", "Ti", "Ti", "Ti", "Ti", "N", "N", "N", "N", "N", "N", "Fe", "Fe", "Fe", "Fe", "Fe", "Fe", "Fe", "Fe", "Fe", "Fe", "Fe", "Fe", "Fe", "Fe", "Fe", "Fe", "Fe", "Fe", "Fe", "Fe", "Fe", "Fe", "Fe", "Fe", "Fe", "Fe", "Fe", "Fe", "Fe", "Fe", "Fe", "Fe", "Fe", "Fe", "Fe", "Fe", "Fe", "Fe", "Fe", "Fe"], "positions_angstrom": [[-1.494, 4.481, 5.66], [-1.494, 7.469, 5.66], [-1.494, 10.456, 5.66], [-4.482, 7.469, 5.66], [1.494, 4.481, 5.66], [1.494, 7.469, 5.66], [-2.988, 5.975, 5.5], [-2.988, 8.963, 5.5], [2.987, 5.975, 5.5], [-0.0, 2.987, 5.5], [-0.0, 5.975, 5.5], [-0.0, 8.963, 5.5], [-2.988, 2.988, 7.657], [-2.988, 5.975, 7.657], [-2.988, 8.963, 7.657], [0.0, 0.0, 7.657], [-0.0, 2.988, 7.657], [-0.0, 5.975, 7.657], [-1.494, 4.481, 7.657], [-1.494, 7.469, 7.657], [-4.482, 4.481, 7.657], [-4.482, 7.469, 7.657], [1.494, 4.481, 7.657], [-1.494, 1.494, 7.657], [-1.503, 4.5, 9.76], [-1.488, 7.463, 9.771], [-4.478, 4.494, 9.76], [-4.473, 7.45, 9.751], [1.498, 4.47, 9.739], [-1.502, 1.512, 9.746], [-2.982, 5.977, 9.827], [-2.977, 8.952, 9.804], [-0.005, -0.0, 9.798], [0.003, 2.989, 9.786], [0.009, 5.977, 9.803], [-2.992, 3.003, 9.816], [0.001, 8.975, 11.984], [-2.964, 6.004, 12.09], [-2.998, 8.994, 11.922], [2.96, 6.0, 11.924], [0.005, 2.989, 11.898], [0.056, 5.953, 11.933], [-1.46, 4.51, 11.859], [-1.44, 7.46, 11.927], [-1.54, 10.48, 11.906], [-4.504, 7.442, 11.859], [1.492, 4.445, 11.857], [1.5, 7.517, 11.823], [-2.104, 10.706, 13.857], [-2.746, 8.324, 14.219], [-2.997, 5.863, 14.387], [-0.224, 9.384, 14.401], [-4.217, 11.924, 14.39], [-4.568, 9.879, 13.77], [-4.844, 7.292, 13.835], [-0.856, 7.144, 13.875], [-7.096, 10.534, 13.82], [-4.412, 13.957, 13.698], [-1.035, 10.778, 16.044], [-1.38, 8.378, 16.039], [-1.408, 6.079, 15.953], [-1.685, 3.724, 15.989], [-2.813, 12.13, 15.946], [-3.34, 9.765, 15.896], [-3.69, 7.305, 16.009], [-5.239, 13.31, 15.925], [-5.542, 10.785, 15.898], [-5.707, 8.497, 15.697], [-2.451, 10.848, 17.834], [-2.75, 8.458, 17.834], [-3.048, 6.068, 17.834], [-0.36, 9.653, 17.834], [-4.542, 12.044, 17.834], [-4.841, 9.653, 17.834], [-5.14, 7.263, 17.834], [-0.658, 7.263, 17.834], [-6.932, 10.848, 17.834], [-4.244, 14.434, 17.834], [-1.256, 11.446, 19.852], [-1.555, 9.056, 19.852], [-1.854, 6.666, 19.852], [-2.152, 4.276, 19.852], [-3.347, 12.641, 19.852], [-3.646, 10.251, 19.852], [-3.945, 7.861, 19.852], [-5.439, 13.836, 19.852], [-5.737, 11.446, 19.852], [-6.036, 9.056, 19.852]]}, "structure_relaxed_by_DFT": {"cell_angstrom": [[2.988, 5.975, 0.0], [-5.975, 5.975, 0.0], [0.0, 0.0, 25.353]], "elements": ["Ti", "Ti", "Ti", "Ti", "Ti", "Ti", "N", "N", "N", "N", "N", "N", "Ti", "Ti", "Ti", "Ti", "Ti", "Ti", "N", "N", "N", "N", "N", "N", "Ti", "Ti", "Ti", "Ti", "Ti", "Ti", "N", "N", "N", "N", "N", "N", "Ti", "Ti", "Ti", "Ti", "Ti", "Ti", "N", "N", "N", "N", "N", "N", "Fe", "Fe", "Fe", "Fe", "Fe", "Fe", "Fe", "Fe", "Fe", "Fe", "Fe", "Fe", "Fe", "Fe", "Fe", "Fe", "Fe", "Fe", "Fe", "Fe", "Fe", "Fe", "Fe", "Fe", "Fe", "Fe", "Fe", "Fe", "Fe", "Fe", "Fe", "Fe", "Fe", "Fe", "Fe", "Fe", "Fe", "Fe", "Fe", "Fe"], "positions_angstrom": [[-1.494, 4.481, 5.66], [-1.494, 7.469, 5.66], [-1.494, 10.456, 5.66], [-4.482, 7.469, 5.66], [1.494, 4.481, 5.66], [1.494, 7.469, 5.66], [-2.988, 5.975, 5.5], [-2.988, 8.963, 5.5], [2.987, 5.975, 5.5], [-0.0, 2.987, 5.5], [-0.0, 5.975, 5.5], [-0.0, 8.963, 5.5], [-2.988, 2.988, 7.657], [-2.988, 5.975, 7.657], [-2.988, 8.963, 7.657], [0.0, 0.0, 7.657], [0.0, 2.988, 7.657], [0.0, 5.975, 7.657], [-1.494, 4.481, 7.657], [-1.494, 7.469, 7.657], [-4.482, 4.481, 7.657], [-4.482, 7.469, 7.657], [1.494, 4.481, 7.657], [-1.494, 1.494, 7.657], [-1.512, 4.499, 9.757], [-1.498, 7.478, 9.758], [-4.467, 4.473, 9.767], [-4.463, 7.443, 9.752], [1.497, 4.465, 9.734], [-1.504, 1.523, 9.735], [-2.984, 5.973, 9.833], [-2.987, 8.958, 9.8], [-0.004, -0.003, 9.767], [0.001, 2.99, 9.775], [0.004, 5.98, 9.776], [-2.99, 2.996, 9.825], [-0.009, 8.966, 12.018], [-2.956, 5.975, 12.074], [-3.018, 8.948, 11.906], [2.956, 5.983, 11.805], [0.005, 2.987, 11.848], [0.036, 5.992, 11.83], [-1.448, 4.511, 11.874], [-1.466, 7.467, 11.874], [-1.546, 10.464, 11.883], [-4.51, 7.423, 11.855], [1.49, 4.466, 11.898], [1.508, 7.5, 11.872], [-2.124, 10.669, 13.995], [-2.559, 8.304, 14.32], [-2.916, 5.889, 14.517], [-0.188, 9.424, 14.448], [-4.364, 11.834, 14.176], [-4.673, 9.56, 14.107], [-4.836, 7.201, 13.896], [-0.581, 7.029, 14.186], [-6.966, 10.582, 13.927], [-4.135, 14.136, 14.078], [-1.121, 11.222, 16.357], [-1.397, 8.841, 16.364], [-1.653, 6.474, 16.358], [-1.946, 4.08, 16.332], [-3.154, 12.454, 16.195], [-3.476, 10.065, 16.208], [-3.805, 7.666, 16.291], [-5.248, 13.623, 16.264], [-5.573, 11.236, 16.202], [-5.867, 8.859, 16.214], [-2.271, 10.633, 18.368], [-2.57, 8.243, 18.368], [-2.868, 5.853, 18.368], [-0.18, 9.438, 18.368], [-4.362, 11.828, 18.368], [-4.661, 9.438, 18.368], [-4.96, 7.048, 18.368], [-0.478, 7.048, 18.368], [-6.752, 10.633, 18.368], [-4.064, 14.218, 18.368], [-1.076, 11.23, 20.386], [-1.375, 8.84, 20.386], [-1.673, 6.45, 20.386], [-1.972, 4.06, 20.386], [-3.167, 12.426, 20.386], [-3.466, 10.035, 20.386], [-3.765, 7.645, 20.386], [-5.258, 13.621, 20.386], [-5.557, 11.23, 20.386], [-5.856, 8.84, 20.386]]}, "notes_on_the_results": {"known_limit": "The work to part is the strained film's, while the metal's surface energy is the unstrained one. The contact angle, the cap on the work of adhesion and any interface energy therefore mix the two, and may be biased where the strain changes the film's area by over 5%, as it does in this cell. The size of that bias wasn't calculated. "}, "run_times": ["search of a film's placings with PET-MAD (88 atoms): 80 s on 16 vCPUs (AMD EPYC).", "r²SCAN+rVV10 relaxation of a slab, 5 runs (40 to 88 atoms): 40 to 991 s each on 16 vCPUs (AMD EPYC, Intel Xeon)."]}